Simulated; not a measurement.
{"formula": "SrPd5P2", "space_group": "Immm", "property": "electric field gradients and quadrupole couplings", "method": {"name": "r²SCAN", "program": "dft", "known_error": "In our tests on 74 crystals, 83 quadrupole couplings of various elements lay typically 10% from the measured ones, and within 25% four times in five, though small ones can be far off."}, "notes": ["The gradients are for atoms at rest. Vzz is the tensor's principal value of largest size. A coupling is the size of eQVzz/h, for the isotope's tabulated quadrupole moment Q (Stone, IAEA, INDC(NDS)-0833, 2021). A site's number counts its element's sites in the structure's order."], "caution": "Some of these results are doubtful; see the notes after them.", "structure": {"cell": {"a": 4.119, "b": 6.944, "c": 9.544}, "sites": [["Sr", "2a", 0, 0, 0], ["Pd", "2d", 0.5, 0, 0.5], ["Pd", "8l", 0, 0.196, 0.3414], ["P", "4j", 0.5, 0, 0.2585]], "relaxed_in": "r²SCAN", "starting_structure": "a calculated one from the Open Quantum Materials Database"}, "values": {"sites": {"Sr": {"Vzz_1e21_V_per_m2": -1.34, "asymmetry": 0.04, "Vzz_axis": "along a", "isotope": "87Sr", "quadrupole_coupling_size_MHz": 9.85, "highest_NQR_line_MHz": 1.64}, "Pd1": {"Vzz_1e21_V_per_m2": null}, "Pd2": {"Vzz_1e21_V_per_m2": null}, "P": {"Vzz_1e21_V_per_m2": 4.55, "asymmetry": 0.93}}}, "ground_state": {"method": "r²SCAN", "program": "dft", "energy_above_hull_meV_per_atom": 41, "magnetic_order": "none"}, "notes_on_the_results": {"notes": ["In 10²¹ V/m², Vzz comes out as +5.77 (asymmetry 0.46) at Pd1 and +3.47 (asymmetry 0.54) at Pd2. That isn't given as a value, since it's what is left of large parts that cancel, on which our codes have disagreed.", "At P, a coarser mesh of k-points may change the gradient by up to a quarter, or by 0.04 × 10²¹ V/m² where it is small.", "Where the asymmetry is near 1, Vzz's sign and axis say little."]}, "run_times": {"this_property": ["r²SCAN single point with electric field gradients, 2 runs (8 atoms): 13 s (1,536 k-points) and 26 s (2,880 k-points) on 16 vCPUs (AMD EPYC)."]}}